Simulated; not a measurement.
{"material": "amorphous Si₅₇Ca₂₄Ba₁₉ oxide", "nominal_atomic_percent": {"Ba": 7.39, "Ca": 9.34, "O": 61.09, "Si": 22.18}, "how_its_cells_were_made": "The learned potential PET-MAD-S 1.6 cooled 6 melts of about 99 atoms (starting temperature 3900 to 4300 K) at 85 to 95 K/ps, with its pressure corrected to DFT's, to 45% of their starting temperature, and then to 300 K in a few ps. VASP, in r²SCAN+rVV10 without spin, then relaxed each glass's atoms and volume at 0 K. Springs kept the hot anions from pairing. So fast a quench leaves more disorder than a real glass has, and the composition may really crystallise or unmix.", "cell": "Number 3 of 6. One cell's values scatter about the glass's.", "atoms_in_the_cell": {"Ba": 7, "Ca": 10, "O": 61, "Si": 22}, "structure": {"method": "A learned potential's quench, last relaxed in r²SCAN+rVV10 by our DFT code.", "cubic_cell_side_angstrom": 11.325, "positions_angstrom": {"Ba": [[4.4, 1.67, 9.52], [8.94, 8.77, 2.73], [3.12, 4.34, 6.68], [0.1, 4.69, 2.97], [7.46, 5.85, 5.19], [8.0, 3.2, 9.05], [0.24, 3.88, 10.13]], "Ca": [[2.56, 6.6, 0.3], [1.19, 7.62, 8.2], [5.95, 8.51, 0.15], [3.36, 10.16, 2.23], [10.08, 0.23, 7.92], [7.4, 9.16, 6.69], [10.1, 2.47, 5.71], [0.77, 10.33, 4.81], [4.16, 1.07, 5.54], [3.87, 8.84, 5.52]], "O": [[4.96, 4.91, 4.88], [0.33, 0.78, 6.38], [0.2, 4.24, 5.5], [10.35, 10.76, 3.35], [0.14, 8.73, 6.53], [5.88, 1.91, 7.28], [1.79, 2.6, 1.97], [6.32, 4.02, 1.82], [6.97, 5.61, 9.67], [2.96, 6.45, 4.26], [9.67, 1.4, 9.92], [4.68, 10.59, 4.11], [1.9, 0.18, 3.12], [4.3, 2.5, 1.07], [5.05, 5.71, 0.1], [0.05, 11.1, 11.01], [3.28, 7.25, 7.22], [2.56, 10.71, 6.28], [8.85, 10.43, 11.13], [7.78, 8.16, 10.07], [10.28, 6.28, 6.55], [9.2, 8.23, 5.19], [5.06, 10.24, 10.33], [7.37, 6.33, 1.06], [5.95, 9.31, 2.15], [0.64, 6.69, 10.39], [3.43, 4.48, 2.62], [8.4, 1.07, 6.63], [5.21, 9.04, 7.44], [3.06, 8.86, 9.17], [9.78, 7.15, 0.69], [6.44, 1.68, 4.8], [3.6, 8.62, 0.44], [9.1, 5.96, 2.95], [10.34, 8.65, 9.89], [6.25, 8.57, 4.73], [10.26, 3.76, 7.72], [0.29, 7.2, 4.43], [1.16, 11.19, 8.63], [2.77, 1.71, 7.4], [9.46, 6.24, 9.53], [8.62, 10.03, 8.43], [1.04, 5.36, 7.84], [1.71, 1.86, 10.27], [2.44, 4.38, 0.21], [11.29, 1.92, 3.53], [6.49, 1.44, 2.17], [4.93, 7.14, 9.39], [7.83, 3.51, 6.16], [5.22, 6.3, 2.64], [9.6, 4.53, 0.69], [7.66, 7.09, 7.59], [4.64, 4.43, 9.01], [7.34, 10.79, 3.75], [8.79, 1.63, 3.61], [2.27, 8.87, 3.78], [2.57, 10.84, 10.91], [1.42, 6.83, 2.15], [9.83, 1.11, 1.31], [2.55, 2.36, 4.53], [6.5, 2.42, 10.98]], "Si": [[1.34, 0.34, 10.21], [8.87, 9.39, 9.85], [5.96, 2.57, 1.13], [7.14, 2.05, 6.29], [10.12, 0.93, 2.9], [1.72, 7.38, 3.61], [5.32, 5.6, 9.78], [4.17, 5.49, 3.65], [4.22, 8.08, 8.22], [1.68, 1.73, 3.37], [6.0, 5.54, 1.43], [7.96, 6.79, 9.1], [8.96, 5.82, 1.35], [11.12, 4.89, 6.92], [10.45, 7.14, 10.53], [1.75, 0.49, 7.16], [3.02, 3.49, 1.38], [7.25, 1.08, 3.54], [6.01, 9.76, 3.68], [9.89, 0.42, 11.17], [3.6, 9.65, 10.51], [10.6, 7.65, 5.71]]}}, "density": {"method": "The volume that VASP's r²SCAN+rVV10 gave after the learned potential's quench.", "known_error": "It was 4% from the measured density (root mean square) in 45 oxide glasses and dense films.", "g_per_cm3": 3.38}, "thermal_conductivity": {"method": "Calculated by the harmonic theory of Allen and Feldman, in r²SCAN+rVV10 without spin, by our plane-wave PAW DFT code. That relaxed the cell's atoms again at its volume, to 0.003 eV/Å, and found its force constants by perturbation theory, at 500 eV and Γ. They were interpolated to 4×4×4 wavevectors, with the long-ranged forces of the Born charges. A mode's diffusivity sums its couplings to the others by the heat flux, and we gave that sum's delta function a Gaussian's standard deviation of 1.2 meV, which is four spacings of the lower half of the modes. The modes have Bose–Einstein statistics, and the structure is frozen at every temperature. Anharmonicity, the long free paths of sound waves, any electrons' heat and a film's interfaces are left out.", "known_error": "It usually reads low, and it failed its check on films. For about 55 bulk oxide glasses at room temperature, it gave a median 0.8 of the measured value, and 0.65 to 1.1 for eight in ten. About a quarter of those were measured as diffusivities, which we multiplied by our own heat capacities. For 19 oxide and nitride films the median was 0.8 too, but that range was 0.5 to 1.6, and it predicted the changes between one laboratory's films no better than assuming none. In–Zn and In–Ga–Zn oxides read 0.45 to 0.75, and no oxide of Hf or Zr could be checked. Other temperatures are nearly unchecked, and the cold values can be much lower still, as Si₃N₄'s was at 100 K.", "at_300_k_w_per_m_k": 0.654, "along_x_y_and_z_at_300_k_w_per_m_k": [0.724, 0.605, 0.632], "by_temperature_w_per_m_k": {"100 K": 0.382, "150 K": 0.494, "200 K": 0.567, "250 K": 0.617, "300 K": 0.654, "400 K": 0.705, "500 K": 0.736, "600 K": 0.757}}, "dielectric_response": {"method": "Perturbation theory in r²SCAN+rVV10 by our DFT code, on a shifted 2×2×2 mesh, with the ions' part from the harmonic modes at Γ. One soft mode can dominate that part in a cell.", "known_error": "These weren't themselves checked against measurements. In 356 oxide cells both constants were a median 2% above those of a method in VASP, whose static constant erred by about 25% against measured oxides. That one was 1.6 to 1.8 times too high for five of nine films with much La or Zr, and only 0.4 to 0.6 of the four highest measured constants, those of Nb₂O₅, SrTa₂O₆, LaLuO₃ and a bismuth borate.", "electronic_dielectric_constant": 2.7, "static_dielectric_constant": 8.99, "mean_born_charges_e": {"Ba": 2.64, "Ca": 2.34, "O": -1.79, "Si": 3.07}}, "run_times": ["r²SCAN+rVV10 relaxation, perturbation theory with a field and Allen–Feldman sums in our DFT code (100 atoms): 538 s on 16 vCPUs (AMD EPYC)."]}